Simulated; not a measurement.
{"formula": "ZrNiAl2", "space_group": "Pnma", "property": "relaxed structure and formation energy", "method": {"name": "r²SCAN", "program": "dft", "known_error": "On alloys and other crystals with few anions or none in our tests, it missed measured formation enthalpies by 0.05 eV per atom and volumes by 1.5% on average. Its competing phases and elements may have used any of our builds. Put on one zero, their energies agreed within 0.13 meV per atom in nine of ten, but about one magnetic run in fifty ended in another state."}, "notes": ["A learned potential took the relaxation's first steps, and DFT finished it. No distortion of lower symmetry was looked for, except any that an order of spins or orbitals brings, so the crystal may be unstable against one.", "The hull is built from a list of measured and predicted phases of these elements, in the same method. Most of those were relaxed by a learned potential and then loosely by DFT, which in a few left the potential's cell as it was.", "In our tests the cohesive energies of 22 transition metals missed by 0.4 eV per atom on average, and a compound carries its elements' errors in proportion.", "The states at the Fermi level are averaged over about 0.1 eV.", "The formation energy is relative to ω-Zr (lower in r²SCAN than its usual form), ferromagnetic fcc Ni and fcc Al."], "structure": {"cell": {"a": 7.399, "b": 6.501, "c": 5.225}, "sites": [["Zr", "4c", 0.0298, 0.25, 0.1086], ["Ni", "4c", 0.4017, 0.25, 0.8633], ["Al", "8d", 0.1803, 0.0511, 0.6037]], "relaxed_in": "r²SCAN", "before_relaxation": {"source": "a calculated one from the Alexandria database", "space_group": "Pnma", "cell": {"a": 7.428, "b": 6.544, "c": 5.268}, "sites": [["Zr", "4c", 0.0291, 0.25, 0.1091], ["Ni", "4c", 0.402, 0.25, 0.8669], ["Al", "8d", 0.1818, 0.0511, 0.6058]]}}, "values": {"formation_energy_eV_per_atom": -0.641, "energy_above_hull_meV_per_atom": 35, "cohesive_energy_eV_per_atom": 5.02, "band_gap_eV": 0.0, "states_at_fermi_level_per_eV_per_atom": 0.3, "unenhanced_sommerfeld_coefficient_mJ_per_K2_per_mol_of_atoms": 0.72, "density_g_per_cm3": 5.39, "volume_Å3_per_atom": 15.71, "magnetic_order": "none", "dimensions_of_bonding": 3, "is_polar": false, "nearest_neighbours_Å": {"Ni–Al": 2.4, "Zr–Ni": 2.64}, "neighbours": {"Zr": "3 Ni (1 at 2.64, 1 at 2.92 and 1 at 3.04 Å), 10 Al at 2.90 to 3.14 Å and 2 Zr at 3.47 Å", "Ni": "6 Al (2 at 2.40, 2 at 2.44 and 2 at 2.49 Å) and 3 Zr (1 at 2.64, 1 at 2.92 and 1 at 3.04 Å)", "Al": "3 Ni (1 at 2.40, 1 at 2.44 and 1 at 2.49 Å), 4 Al (1 at 2.59, 2 at 2.89 and 1 at 2.96 Å) and 5 Zr at 2.90 to 3.14 Å"}, "shortest_distances_of_other_pairs_Å": {"Ni–Ni": 3.84}, "lowest_mixture_of_other_formulas": [{"formula": "Zr6Ni7Al16", "space_group": "Fm-3m", "share_of_atoms": 0.659, "formation_energy_eV_per_atom": -0.683, "structure_is_from": "the Materials Project"}, {"formula": "ZrNiAl", "space_group": "P-62m", "share_of_atoms": 0.273, "formation_energy_eV_per_atom": -0.677, "structure_is_from": "the Materials Project"}, {"formula": "ZrAl2", "space_group": "P6_3/mmc", "share_of_atoms": 0.068, "formation_energy_eV_per_atom": -0.607, "structure_is_from": "the Materials Project"}], "energy_above_that_mixture_meV_per_atom": 35}, "notes_on_the_results": {"notes": ["Another structure of this formula, one from Alexandria in space group Cmcm, lies 30 meV per atom below the crystal. That structure has a formation energy of −0.670 eV per atom and 15.6 Å³ per atom, and is listed with 8 atoms in its primitive cell. On its own mesh of k-points, that structure's gap is zero in r²SCAN.", "No lower state came from starting with parallel or opposed spins."]}, "run_times": {"relaxation_and_ground_state": ["The learned potential PET-OMat, first guess at the structure, which DFT may not use (16 atoms): 7 s on 4 vCPUs (AMD EPYC).", "r²SCAN single point, 4 runs (16 atoms): from 13 s (120 k-points, light settings) to 23 s (54 k-points, spin-polarised) on 4 vCPUs (Intel Xeon), summing to 64 s.", "r²SCAN single point, 9 runs: from 4 s (16 atoms, 120 k-points, spin-polarised, light settings) to 36 s (32 atoms, 72 k-points, spin-polarised, light settings) on 16 vCPUs, summing to 2.7 min.", "r²SCAN relaxation (16 atoms, 160 k-points, 6 steps): 19 s on 16 vCPUs (Intel Xeon).", "r²SCAN single point with band energies (16 atoms, 180 k-points, bands at 176 k-points): 13 s on 16 vCPUs (Intel Xeon).", "Together these used 56 vCPU-minutes."]}}